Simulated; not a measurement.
{"property": "core-level binding energies and their shifts (XPS)", "surface": "bare monoclinic ZrO₂(-111)", "species": "aniline (aniline), adsorbed whole. Its N is bonded to 1 Zr of the surface. It donates 1 hydrogen bond.", "structure_from": "r²SCAN+rVV10 in our DFT code relaxed it, after a search with a learned potential. It's the lowest structure found in which the adsorbate stays whole, and its reactions, which may lead lower, weren't searched for. In that functional it lies at -1.69 eV from the clean slab and the free adsorbate.", "series": ["Core levels after adsorption of ammonia and the primary amines, RNH2, on bare monoclinic ZrO₂(-111), changing the group R", "Core levels after adsorption of substituted benzenes on bare monoclinic ZrO₂(-111), changing the substituent", "Core levels after adsorption of aniline on bare oxides, changing the oxide", "Core levels after adsorption of aniline on monoclinic ZrO₂(-111), changing how the surface is ended"], "slab": "The slab was cut from the bulk crystal, with 3 trilayers, of which the lowest is held. Its back is bare and relaxed. Here its cell has 72 O, 36 Zr, N, 6 C and 7 H in all, on 1.33 nm², which makes 0.75 of the added species per nm².", "definition": "A binding energy is the energy that takes one electron out of that atom's core shell, with the other electrons relaxed and the nuclei held, as in the main line of an X-ray photoelectron spectrum (XPS). It counts from the clean face's vacuum level, with the substrate's own lines held where they are on the clean face, as spectra are aligned in practice. A measured spectrum counts from the sample's Fermi level, and so lies several eV lower, so it's the distances between the lines here, the substrate's included, that compare with one. A shift is this line less the other, so that a positive one is a higher binding energy. Its initial-state part is the change in the depth of the shell's Kohn–Sham level without a hole, and its final-state part is the rest, which is negative where the hole is better screened. Satellites, multiplets and vibrations are left out.", "method": "Plane-wave PAW DFT in VASP 6.6.1, in r²SCAN, HSE06 and PBEsol, all on that one structure, with a cutoff of 450 eV, real-space projectors, Gaussian smearing of 0.05 eV, the Γ point, and the Coulomb kernel cut off across the vacuum. The PAW files are O, Zr_sv, N_GW, C and H. Each energy is the difference of two self-consistent total energies, with and without the hole (ΔSCF). The hole is spherical and has no spin, and the rest of the core is frozen. The runs have no spin. The electron leaves the slab. Our own classical correction turns the thin slab, with a hole in every cell, into a thick solid with one hole. It treats the hole as a charge in a layered dielectric (after Komsa and Pasquarello, Phys. Rev. Lett. 110, 095505, 2013), whose permittivity is the slab's own answer to a field in r²SCAN. With a hole the bands' fillings are held, with few or no empty bands, so VASP's warnings of too few bands and of their order are expected. The energy is minimised until a step gains under 3 meV, or for at most 16 steps (twice, if those still gain over 30), in PBEsol from the ground state's orbitals, and then in each other functional from the last one's. That aims at the state which grows out of the ground state, though where the hole pulls an empty level down, electrons can drift into it. Charges are Bader's, from critic2, and count the hole's own. They're only a rough guide to a shift, since a hole makes its atom's basin swell, and the border between two atoms of one element moves easily. So a species' gain of Bader electrons overstates what the hole draws from the slab, most of all where its atom is bonded to the surface. A bond here is a distance within about 0.4 Å of the sum of two covalent radii.", "scale": "The calculation gives only differences, so each functional is made to match one measured line of each element, which no shift depends on: N 1s at 405.52 eV in NH3 gas (as given by Jana and Herbert, 2023); C 1s at 290.84 eV in CH4 gas (as given by Wang and Chong, 2025); Zr 3d5/2 at 178.8 eV from the Fermi level in zirconium (as given by the X-Ray Data Booklet), with HSE06 made to match r²SCAN on ZrCl4 gas instead; O 1s at 539.9 eV in H2O gas (as given by Ozaki et al., 2016). ", "known_errors": "Our lab check was on OH, water and small molecules on oxides, half of them on TiO₂. r²SCAN missed 14 measured shifts between two lines of one element in one sample by 0.30 eV on average, or 11% of their mean size (HSE06 by 0.31 eV and PBEsol by 0.29 eV), and by 1.1 at most, and had the right sign in 14 of the 14 of 0.2 eV or more. It missed 4 distances between lines of unlike elements by 0.34 eV on average, or 0.16% (HSE06 by 0.26 eV and PBEsol by 0.53 eV), and by 0.5 at most. That met our own marks. It had no case like this one, with such a species on this sort of substrate, so these values' errors may be larger. A transition metal's own line in a compound is less sure: r²SCAN missed 6 measured shifts of Ti, Cr, Fe and Co between gases by 0.45 eV on average, or 18% (HSE06 by 0.30 eV). The scale of Zr is set in a metallic crystal, and carries over to other materials less well. On such scales r²SCAN's binding energies of gases were off from measurements by -0.1 to +0.1 eV for Sn, -1.2 to -0.3 eV for Ti, -1.1 to -0.3 eV for Cr, +0.3 to +0.4 eV for Fe and +0.2 to +0.9 eV for Co (at most 0.3%), and no other element was tested. A distance between such a line and another element's has that error too, and shifts between like compounds should be surer. On the molecules by which we chose the PAW files, r²SCAN's shifts differed on average from those of all-electron PySCF, whose whole core relaxes, by 0.04 eV for N (1%; 8 molecules; 0.02 eV in the final-state part alone), 0.05 eV for C (1%; 10 molecules; 0.03 eV in the final-state part alone), 0.05 eV for Zr (2%; 4 molecules; 0.05 eV in the final-state part alone) and 0.03 eV for O (2%; 8 molecules; 0.05 eV in the final-state part alone). In tests on a few insulators and semiconductors, a line moved by 0.03 eV on average and 0.16 at most with the holes twice as far apart, at the same coverage (21 holes, in PBEsol); by 0.03 eV on average and 0.10 at most with a thicker slab (9 holes, in PBEsol); by 0.01 eV on average and 0.08 at most with a finer k-mesh (15 holes, in PBEsol); by 0.03 eV on average and 0.13 at most with a cutoff of 600 eV and exact projectors (9 holes, in r²SCAN). Between our thin slabs of one compound, the distance of the substrate's own lines from each other varies by up to about 0.4 eV (0.7 in SrTiO₃). No shift of a surface species from a free molecule was checked against measurements, and such a one also has the error of the face's vacuum level. The lines are for this coverage, and include the field of the species in the other cells. In three PBEsol tests outside metals, a quarter of the coverage moved a line by 0.14 to 0.37 eV, or 14 to 27% of the species' change to the vacuum level. A line also depends on its structure: bonds 0.02 Å shorter moved one molecule's Hf 4f by 0.22 eV.", "substrate": {"about": "Its own lines are of a hole on one atom near the clean slab's middle, which is only 4 Å under its outermost atoms, moved by their initial-state shifts to the mean of that element's atoms there.", "binding_energy_eV": {"Zr 3d5/2": {"r²SCAN": 186.73, "HSE06": 186.76, "PBEsol": 186.43}, "O 1s": {"r²SCAN": 535.15, "HSE06": 535.18, "PBEsol": 535.34}}, "standard_deviation_of_those_atoms'_levels_in_r²SCAN_eV": {"Zr": 0.09, "O": 0.29}, "electronic_permittivity_in_the_slab's_middle_in_r²SCAN": 4.9, "change_of_the_vacuum_level_from_the_clean_face's_in_r²SCAN_eV": -0.64}, "lines": [{"line": "N 1s", "atom": "N1", "which_is": "N in aniline, bonded to 2 H and C, and to Zr of the surface", "atoms_like_it_with_itself": 1, "bond_lengths_ang": {"H": [1.02, 1.02], "C": [1.43], "surface Zr": [2.48]}, "hydrogen_bonds": ["donated to O, 2.20 Å from the H"], "height_over_the_clean_face's_outermost_heavy_atom_ang": 1.2, "binding_energy_eV": {"r²SCAN": 405.29, "HSE06": 405.35, "PBEsol": 405.27}, "shifts": [{"from": "free aniline's N bonded to 2 H and C", "eV": {"r²SCAN": 0.0, "HSE06": 0.07, "PBEsol": -0.04}, "initial-state_part_in_r²SCAN_eV": 1.42, "final-state_part_in_r²SCAN_eV": -1.42}], "in_r²SCAN": {"bader_charge_without_and_with_the_hole_e": [-1.3, -1.28], "species'_gain_of_bader_electrons_with_the_hole": 0.17, "correction_for_the_hole's_images_already_included_eV": 2.53}}, {"line": "C 1s", "atom": "C2", "which_is": "C in aniline, bonded to 2 C and N", "atoms_like_it_with_itself": 1, "bond_lengths_ang": {"C": [1.4, 1.4], "N": [1.43]}, "height_over_the_clean_face's_outermost_heavy_atom_ang": 1.6, "binding_energy_eV": {"r²SCAN": 291.23, "HSE06": 291.31, "PBEsol": 291.25}, "shifts": [{"from": "free aniline's C bonded to N and 2 C", "eV": {"r²SCAN": -0.11, "HSE06": -0.1, "PBEsol": -0.15}, "initial-state_part_in_r²SCAN_eV": 1.2, "final-state_part_in_r²SCAN_eV": -1.31}], "in_r²SCAN": {"bader_charge_without_and_with_the_hole_e": [0.26, -0.88], "species'_gain_of_bader_electrons_with_the_hole": 0.14, "correction_for_the_hole's_images_already_included_eV": 2.62}}, {"line": "C 1s", "atom": "C3", "which_is": "C in aniline, bonded to H and 2 C", "atoms_like_it_with_itself": 5, "bond_lengths_ang": {"H": [1.08], "C": [1.39, 1.39]}, "height_over_the_clean_face's_outermost_heavy_atom_ang": 2.3, "binding_energy_eV": {"r²SCAN": 290.03, "HSE06": 290.1, "PBEsol": 290.04}, "shifts": [{"from": "free aniline's C bonded to H and 2 C (the one at 290.08 eV in r²SCAN, 1.39 and 1.39 Å from its heavy neighbours)", "eV": {"r²SCAN": -0.05, "HSE06": -0.04, "PBEsol": -0.1}, "initial-state_part_in_r²SCAN_eV": 1.1, "final-state_part_in_r²SCAN_eV": -1.15}], "in_r²SCAN": {"bader_charge_without_and_with_the_hole_e": [-0.06, -1.24], "species'_gain_of_bader_electrons_with_the_hole": 0.13, "range_of_the_like_atoms'_initial-state_shifts_from_this_one_eV": [-0.09, 0.05], "correction_for_the_hole's_images_already_included_eV": 2.66}}, {"line": "Zr 3d5/2", "atom": "Zr4", "which_is": "surface Zr bonded to 6 O, and to N of the species", "atoms_like_it_with_itself": 1, "bond_lengths_ang": {"O": [2.08, 2.1, 2.11, 2.16, 2.24, 2.31], "species N": [2.48]}, "height_over_the_clean_face's_outermost_heavy_atom_ang": -1.1, "binding_energy_eV": {"r²SCAN": 186.82, "HSE06": 186.87, "PBEsol": 186.5}, "shifts": [{"from": "the substrate's own line", "eV": {"r²SCAN": 0.09, "HSE06": 0.1, "PBEsol": 0.07}, "initial-state_part_in_r²SCAN_eV": 0.1, "final-state_part_in_r²SCAN_eV": -0.01}], "in_r²SCAN": {"bader_charge_without_and_with_the_hole_e": [2.64, 2.66], "correction_for_the_hole's_images_already_included_eV": 2.22}}], "agreement_of_the_functionals": {"shifts_whose_sign_they_agree_on": 0, "shifts_whose_sign_they_disagree_on": 0, "other_shifts_within_0.1_eV_of_zero_in_one_or_more": 4, "their_mean_span": "0.06 eV, where the shifts are nearly zero"}, "clean_face's_top_atoms'_binding_energies_in_r²SCAN_eV": ["Zr bonded to 6 O, 1.4 Å deep: 186.75", "Zr bonded to 7 O, 1.4 Å deep: 186.50"], "structure": {"about": "In Å, with z along the outward normal. The atoms with lines are numbered, and the rest of the species and the slab's nearest atoms follow.", "cell_ang": [[11.97, 0.0, 0.0], [-4.981, 11.115, 0.0], [0.0, 0.0, 22.0]], "atoms": ["N1 0.00 0.00 0.00", "C2 1.23 -0.60 0.42", "C3 2.48 -2.55 1.11", "Zr4 -0.92 -0.37 -2.27", "C 1.29 -1.97 0.68", "C 3.62 -1.78 1.27", "C 3.57 -0.42 0.98", "C 2.38 0.17 0.56", "H 0.12 1.01 -0.11", "H -0.75 -0.18 0.67", "H 0.41 -2.59 0.55", "H 2.50 -3.62 1.30", "H 4.55 -2.23 1.59", "H 4.45 0.20 1.10", "H 2.33 1.24 0.36", "O -0.89 -0.75 -4.32", "O -2.13 -1.94 -1.58", "O 1.09 0.22 -2.54", "O 0.31 -2.14 -2.18", "O 1.17 2.62 -1.17", "O -2.95 0.09 -3.08", "O -1.56 1.77 -1.67", "O 0.55 -4.69 -1.17", "O 4.18 1.81 -1.62", "Zr 2.32 1.88 -2.65", "O 4.16 -2.03 -1.78", "Zr -0.98 -3.82 -2.09", "Zr -0.31 3.61 -2.09", "Zr -6.62 -0.11 -2.06", "Zr 2.25 -1.60 -2.61", "Zr -4.00 -1.82 -2.59", "Zr -2.62 0.16 -5.20", "Zr -3.41 2.12 -2.60", "O -5.10 -1.01 -1.15"]}, "run_times": ["the ground state of a slab in VASP, in PBEsol and then r²SCAN and then HSE06, with its answer to a field (122 atoms): 3,369 s on 16 vCPUs (AMD EPYC).", "a core hole of a slab in VASP, in PBEsol and then r²SCAN and then HSE06, 4 runs (122 atoms): 1,376 to 2,407 s each on 16 vCPUs (AMD EPYC)."]}